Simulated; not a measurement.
{"property": "capture of carriers at a defect's level", "host": "4H-SiC", "formula": "SiC", "space_group": "P6_3mc", "defect": "O on a site of C next to Si on a site of C", "symbol": "O_C–Si_C", "level": "(+1/0)", "lies_on": "the quasi-cubic site of C and the quasi-cubic site of C", "method": "Every value is calculated by DFT, and not measured, in our plane-wave PAW DFT code. Each is under its method's name: the screened hybrid HSE06; DD-r²SCAN, which is r²SCAN with a share of 1/ε∞ = 0.151 of unscreened exact exchange; the middle-range hybrid HISS; or plain r²SCAN, whose gap is too narrow. The cell has 160 sites, on r²SCAN's lattice, with a shifted 2×2×2 k-mesh and smooth cutoffs centred on 510 eV (HSE06 and HISS) and 540 eV (DD-r²SCAN and r²SCAN). Each charge's start came from a search of many sites, shapes and spins in r²SCAN and HSE06, on an earlier build. HSE06 relaxed those starts. To find two states that a downhill path joins, one charge's structure is then given the other charge and relaxed. Each method relaxed both states at those spins, and followed each along the line through the minima, with closed shells kept unpolarised. Lower electronic states were searched for at both minima's structures, and not at the other points. The points take a looser SCF tolerance than the default, which moved a test's energy by under 0.2 meV. Where the carrier leaves its orbital on the defect, the difference of the two curves is extended as a straight line. Levels have Kumagai and Oba's correction (Phys. Rev. B 89, 195205), and count from that method's own band edges. The ions beyond the cell are added, as a second vibration that a point charge displaces, to the relaxation energies, Huang–Rhys factors, light, barriers and cross-sections. Cross-sections follow Alkauskas, Yan and Van de Walle (Phys. Rev. B 90, 075202), on each method's anharmonic curves. All take HSE06's electron–phonon coupling with the bands within 26 meV of the edge, uncorrected for the cell's charge, and a point charge's Sommerfeld factor at HSE06's harmonic mean mass. That analysis is by our own code. There is no spin–orbit coupling, dispersion term, vibrational entropy or narrowing of the gap by vibrations.", "lab_check": {"result": "This kind missed most of the marks that were set before it was compared with measurements. Only its levels passed. The figures are HSE06's, mostly for Si, Ge and GaN, and no gate oxide or silicon nitride was checked.", "levels": "Passed in HSE06 and DD-r²SCAN, and missed in the other two. 55 of 57 were found, and missed by 0.13 eV on average (10% of the gap), and by up to 0.67. DD-r²SCAN's missed by 0.13, HISS's by 0.18 and r²SCAN's by 0.28. Differences within a host missed by 0.14 eV, which is 90% of their mean size, though those over 0.2 eV had the right sign in 93% of pairs. The only three in oxides (Ga₂O₃ and ZnO) were all about 0.4 eV too shallow (34 to 71% of their depth). HSE06's gaps of GaN and AlN are 8% too narrow, and the other hybrids' 5 to 16% too wide. Oxides' gaps may be further off.", "relaxation_energies": "Missed. 20 were too large by 0.17 eV on average (53% of the measured mean), as an offset and not a factor, and the other hybrids' were larger still. In GaN about 0.07 eV of that comes from how the measured ones are defined. Changes within a host were good to 28%, and those over 0.1 eV had the right sign in 96% of pairs. Ten phonon energies were 37% too low, largely as they leave out the ions beyond the cell.", "light": "Missed. All 16 energies were too low, by 0.45 eV on average (17%; DD-r²SCAN's missed by 12% and HISS's by 11%) and by up to 1.3 in ZnO, though changes over 0.2 eV within a host all had the right sign. Ten widths in GaN were within 11% on average, but their order was unreliable.", "cross_sections": "Missed badly. 30 of 44 got a value. The 16 that release under three times their relaxation energy were off by a median factor of 10, and by up to 10⁵. The other 14 were off by a median factor of about 6,000, and by up to 10¹⁰ or more, nearly all too low, as were all 7 at attractive centres.", "barriers": "Missed. The cross-sections' own had a value for only 11, which missed by 0.02 eV on average, or as much as their size. Of the 16 classical barriers on the curves, 8 were under 0.1 eV, and the rest were 0.12 to 2.3 eV. So a high barrier or a small cross-section here doesn't show that the real capture is slow."}, "known_error": "A random sample, of 69 levels of 25 defects, was repeated in HSE06 in a cell about twice as large, at one k-point. In gaps over 2 eV the levels moved by 0.3% of the gap on average, the relaxation energies by 1.5% of their mean and the barriers by 5% of theirs. In narrower gaps those were 1.3%, 7% and 27%, the last mostly in a few cases. Cross-sections typically moved under twofold, but at worst by over 10⁵ (in Ge). By the later, fuller set of those repeats, about one in nine distances between the minima, and one in seven Huang–Rhys factors, moved by 10% or more. Searching 26 crossings in all coordinates changed their barriers by about 20% of their mean, and lowered 5 by over 0.1 eV. In a small cell, VASP's HSE06 repeated 172 sums of the two relaxation energies to 0.3% of their mean in the wider gaps, and to 0.5% in the narrower. In one more it ended in another electronic state, and was 55% higher. A barrier that rests on an extended curve is rough. Searching 61 defects again, with three times the random moves, found a lower state at 7 of their 183 stable charges (4%).", "definitions": "Q is the mass-weighted distance along the straight line from the higher charge's minimum (x = 0) to the lower's (x = 1). A charge's relaxation energy is its energy at the other's structure above its own minimum. Its phonon energy is from the cell's curvature along Q about that minimum, and its Huang–Rhys factor counts the phonons in its relaxation. A barrier on the curves is the least classical energy at which the two states meet, with the carrier at its band's edge. Tunnelling or a crossing off the line can make a real activation energy far lower, and a repulsive centre's field adds to it. Marcus's is (released − λ)²/4λ, for the mean relaxation energy λ, where the two are within twofold. A capture is inverted if it releases more than the final charge's relaxation energy. Light's energies are vertical ones, between the level and that band's edge. They're given where they lie in the gap and both charges keep the carrier on the defect, and don't show that it glows. A width is at half height, for a Gaussian. It takes one vibration along the line for all those in the cell, and so is narrower than they would give wherever soft and stiff ones both take part. A cross-section is for direct capture by many phonons alone, into one final structure, and is the coefficient over √(3kT/m), with the density-of-states mass. It leaves out capture through excited or hydrogen-like states, other vibrations, Auger capture and light, so a real one can be far larger. The carrier is taken to be in its band, though many oxides trap holes by themselves. A host's atom between the sites, with an empty site beside it, has sometimes just swung aside by about 1 Å, with its bonds whole. A small v is a vacancy.", "notes_with_values_in_HSE06_unless_they_name_another_method": ["Some of these results are doubtful; see the notes after them."], "band_gap_eV": {"HSE06": 3.14, "DD-r²SCAN": 3.5, "HISS": 3.68, "r²SCAN": 2.61}, "level_above_valence_band_eV": {"HSE06": 1.26, "DD-r²SCAN": 1.45, "HISS": 1.55, "r²SCAN": 0.95}, "distance_between_the_minima_u½Å": {"HSE06": 3.1, "DD-r²SCAN": 3.09, "HISS": 3.26, "r²SCAN": 2.99}, "longest_move_of_an_atom_Å": {"HSE06": 0.46, "DD-r²SCAN": 0.46, "HISS": 0.48, "r²SCAN": 0.44}, "part_of_each_relaxation_energy_from_ions_beyond_the_cell_eV": 0.09, "states": [{"charge": 1, "net_spin_μB": 1, "structure_in_HSE06": "One O lies 0.44 Å from a 4-fold site of C, with 3 Si at 1.82 to 1.94 Å. One Si lies on a 4-fold site of C, with 4 Si at 2.16 to 2.19 Å. Those two atoms are 3.23 Å apart.", "relaxation_energy_eV": {"HSE06": 1.01, "DD-r²SCAN": 1.07, "HISS": 1.21, "r²SCAN": 0.89}, "phonon_energy_meV": {"HSE06": 30, "DD-r²SCAN": 31, "HISS": 31, "r²SCAN": 30}, "Huang_Rhys_factor": {"HSE06": 32.0, "DD-r²SCAN": 32.0, "HISS": 36.0, "r²SCAN": 28.0}}, {"charge": 0, "net_spin_μB": 0, "structure_in_HSE06": "One O lies 0.75 Å from a 4-fold site of C, with 2 Si at 1.67 Å. One Si lies on a 4-fold site of C, with 4 Si at 2.17 to 2.22 Å. Those two atoms are 2.99 Å apart. Of the host's other atoms, these have drawn together: Si–Si from 3.08 to 2.48 Å.", "relaxation_energy_eV": {"HSE06": 1.13, "DD-r²SCAN": 1.17, "HISS": 1.32, "r²SCAN": 1.05}, "phonon_energy_meV": {"HSE06": 40, "DD-r²SCAN": 40, "HISS": 41, "r²SCAN": 39}, "Huang_Rhys_factor": {"HSE06": 27.0, "DD-r²SCAN": 28.0, "HISS": 31.0, "r²SCAN": 25.0}}], "electron_capture": {"reaction": "O_C–Si_C(+1) + e⁻ → O_C–Si_C(0)", "centre": "attractive", "energy_released_eV": {"HSE06": 1.88, "DD-r²SCAN": 2.06, "HISS": 2.13, "r²SCAN": 1.66}, "barrier_on_the_curves_eV": {"HSE06": "not found, as the level stops moving", "DD-r²SCAN": "not found, as the level stops moving", "HISS": "not found, as the level stops moving", "r²SCAN": "not found, as the level stops moving"}, "Marcus's_barrier_eV": {"HSE06": 0.15, "DD-r²SCAN": 0.2, "HISS": 0.15, "r²SCAN": 0.12}, "emitted_light_eV": {"HSE06": 0.75, "DD-r²SCAN": 0.89, "HISS": 0.8, "r²SCAN": 0.6}, "its_width_at_0_K_eV": {"HSE06": 0.36, "DD-r²SCAN": 0.37, "HISS": 0.37, "r²SCAN": 0.35}, "absorbed_light_that_frees_the_carrier_eV": {"HSE06": 2.89, "DD-r²SCAN": 3.12, "HISS": 3.34, "r²SCAN": 2.54}, "no_cross_section": "The curves give none."}, "hole_capture": {"reaction": "O_C–Si_C(0) + h⁺ → O_C–Si_C(+1)", "centre": "neutral", "energy_released_eV": {"HSE06": 1.26, "DD-r²SCAN": 1.45, "HISS": 1.55, "r²SCAN": 0.95}, "barrier_rests_on_an_extended_curve_in": "HSE06, DD-r²SCAN and HISS", "barrier_on_the_curves_eV": {"HSE06": 0.01, "DD-r²SCAN": 0.03, "HISS": 0.05, "r²SCAN": 0.0}, "Marcus's_barrier_eV": {"HSE06": 0.01, "DD-r²SCAN": 0.02, "HISS": 0.02, "r²SCAN": 0.0}, "emitted_light_eV": {"HSE06": 0.25, "DD-r²SCAN": 0.38, "HISS": 0.34, "r²SCAN": 0.06}, "absorbed_light_that_frees_the_carrier_eV": {"HSE06": 2.39, "DD-r²SCAN": 2.62, "HISS": 2.88, "r²SCAN": 2.01}, "doubts_on_the_cross_section": "A value over 2.6e-14 cm² passes what s-wave scattering allows at 300 K, so it only shows that the capture is very fast.", "direct_multiphonon_cross_section_at_300_K_cm²": {"HSE06": 1.8e-14, "DD-r²SCAN": 1.1e-14, "HISS": 8.4e-15, "r²SCAN": 2.9e-14}, "its_range_among_the_hybrids_in_decades": 0.3, "in_HSE06": {"coupling_eV_per_u½Å": 0.028, "coupling_taken_at": "O_C–Si_C(+1)", "Sommerfeld_factor_at_300_K": 1.0, "coefficient_at_300_K_cm³_per_s": 1.6e-07, "cross_section_cm²": {"150 K": 2.5e-14, "450 K": 1.4e-14}, "its_activation_energy_near_300_K_eV": -0.01}}, "agreement_between_methods": {"the_level_lies": {"in the gap's lower half": "HSE06, DD-r²SCAN, HISS and r²SCAN"}, "the_electron's_capture_is": {"inverted": "HSE06, DD-r²SCAN, HISS and r²SCAN"}, "the_hole's_capture_is": {"inverted": "HSE06, DD-r²SCAN, HISS and r²SCAN"}, "range_of_λ_among_the_hybrids_as_percent_of_its_mean": 17}, "atoms_in_HSE06": {"orbital_that_takes_the_carrier": "By Löwdin's projections at x = 0.5 and one k-point, which can make like atoms differ, it has 32% on Si7 (mostly p), 17% on Si4 (mostly p) and 10% on O1 (mostly p), and 6% on the half of the atoms that is furthest from the defect.", "bonds_and_near_distances_that_change_most_Å_from_+1_to_0": ["Si4–O1 1.942 → 2.442", "Si4–Si7 2.898 → 2.480", "Si3–O1 1.822 → 1.669", "Si2–O1 1.815 → 1.666", "Si4–C1 1.878 → 1.976", "C4–Si9 1.905 → 1.854"], "columns": "atom | place at x = 0, in Å from the defect's middle | move to x = 1, in Å | moments at x = 0 and 1, in μB", "nearest_atoms": ["O1 | -0.68 -1.46 -0.10 | 0.39 0.02 -0.23 | 0.11 0.00", "Si1 | 0.68 1.46 0.10 | -0.09 -0.08 0.03 | 0.02 0.00", "Si2 | 0.83 -2.06 0.72 | 0.08 0.00 -0.06 | 0.01 0.00", "Si3 | -0.75 -1.16 -1.90 | 0.09 -0.01 -0.03 | 0.01 0.00", "Si4 | -2.35 -1.97 0.75 | -0.05 0.18 0.10 | 0.10 0.00", "Si5 | 2.49 0.56 0.83 | -0.02 -0.01 -0.02 | 0.00 0.00", "Si6 | 0.75 1.56 -2.05 | 0.01 -0.01 0.03 | 0.00 0.00", "Si7 | -1.15 0.66 0.96 | -0.10 -0.25 -0.03 | 0.32 0.00", "Si8 | 0.74 3.53 0.82 | -0.02 -0.05 -0.01 | 0.01 0.00", "C1 | -2.30 -3.73 0.10 | 0.03 0.11 0.02 | 0.00 0.00", "C2 | -2.45 1.64 0.10 | -0.01 -0.04 0.01 | 0.05 0.00", "C3 | -0.83 0.71 2.78 | -0.01 -0.03 -0.02 | 0.05 0.00", "C4 | -3.85 -1.08 0.10 | -0.11 0.02 0.01 | 0.03 0.00", "C5 | -2.30 -1.97 2.62 | -0.05 -0.01 0.09 | 0.03 0.00", "Si9 | -5.39 -1.99 0.74 | -0.04 0.01 0.00 | 0.01 0.00"]}, "curves_in_HSE06": {"columns": "x | Q in u½Å | the cell's energy in eV above its own minimum, of O_C–Si_C(+1) | of O_C–Si_C(0). Brackets mark a point that the curve leaves out, as one charge's electrons are changing their state there or before it, and a dash one that wasn't obtained.", "points": ["-1.11 | -3.44 | 2.664 | (4.112)", "-0.90 | -2.80 | 1.473 | 2.936", "-0.68 | -2.10 | 0.686 | 2.140", "-0.39 | -1.19 | 0.179 | 1.554", "0.00 | 0.00 | 0.000 | 1.044", "0.25 | 0.77 | 0.060 | 0.705", "0.50 | 1.55 | 0.238 | 0.366", "0.75 | 2.32 | 0.540 | 0.104", "1.00 | 3.10 | (0.924) | 0.000", "1.30 | 4.02 | (1.281) | 0.176", "1.54 | 4.78 | – | 0.617", "1.80 | 5.59 | – | 1.414", "2.07 | 6.41 | – | 2.617"]}, "host_crystal": {"primitive_cell_Å": ["3.0779 0.0000 0.0000", "-1.5390 2.6655 0.0000", "0.0000 0.0000 10.0772"], "supercell_matrix": [[0, 4, 0], [2, -1, -1], [-5, -2, 0]], "nearest_image_Å": 12.3, "means_over_directions_in_r²SCAN": {"optical_permittivity": 6.64, "static_permittivity": 10.0, "mean_longitudinal_optical_phonon_meV": 121}, "masses_of_one_band_and_valley_in_HSE06": {"electron": {"density_of_states": 0.35, "harmonic_mean": 0.34}, "hole": {"density_of_states": 1.6, "harmonic_mean": 0.68}}}, "notes_on_the_results": {"notes_with_values_in_HSE06_unless_they_name_another_method": ["This O_C–Si_C(+1) lies 0.16 eV above the lowest that was found at that charge, which lies on the hexagonal site of C and the quasi-cubic site of C. The level between the two charges' lowest states, which needs a change of site, is at 1.42 eV from the valence band's edge.", "O_C–Si_C(+1) is never the lowest charge (a negative U), by at least 0.16 eV: +2 and 0 are equal at 1.58 eV from the valence band's edge, though their lowest states and its own aren't all on one kind of site.", "In HSE06, DD-r²SCAN, HISS and r²SCAN the level stops moving along the line before it reaches the conduction band. An excited state, which an extended curve may follow, or other motions could still take it there, so this doesn't show that electrons are captured slowly.", "In HSE06 and DD-r²SCAN the carrier changes its orbital on the defect between the minima. The curves keep to one orbital, so barriers beyond that change are less sure.", "In r²SCAN the carrier moves to other atoms on the way to the valence band, and the curves follow it. Its first orbital might give a lower barrier."]}, "run_times": ["HSE06 relaxation and search for lower electronic states in our DFT code, 4 runs (160 atoms): 25 to 35 s each on one H100.", "HSE06 in our DFT code: both charges' relaxations, the points of both curves, and the searches for lower electronic states (160 atoms): 214 s on one H100.", "HSE06 relaxation of the perfect supercell, and band edges in the primitive cell, in our DFT code (160 atoms): 17 s on one H200.", "HSE06 electron–phonon couplings with the band edges in our DFT code (160 atoms): 172 s on one H100.", "DD-r²SCAN in our DFT code: both charges' relaxations, the points of both curves, and the searches for lower electronic states (160 atoms): 266 s on one H100.", "DD-r²SCAN relaxation of the perfect supercell, and band edges in the primitive cell, in our DFT code (160 atoms): 22 s on one H200.", "HISS in our DFT code: both charges' relaxations, the points of both curves, and the searches for lower electronic states (160 atoms): 251 s on one H100.", "HISS relaxation of the perfect supercell, and band edges in the primitive cell, in our DFT code (160 atoms): 24 s on one H200.", "r²SCAN in our DFT code: both charges' relaxations, the points of both curves, and the searches for lower electronic states (160 atoms): 1,383 s on 32 vCPUs (AMD EPYC 9755).", "r²SCAN relaxation of the perfect supercell, and band edges in the primitive cell, in our DFT code (160 atoms): 27 s on 32 vCPUs (AMD EPYC)."]}